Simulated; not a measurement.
{"formula": "InSe", "space_group": "R3m", "property": "a dopant's or impurity's charge states, levels and formation energy", "of": {"defect": "interstitial W"}, "series": ["Guests between the atoms in InSe (R3m)", "W between the atoms in different crystals"], "results": {"r²SCAN+rVV10": {"method": {"name": "r²SCAN+rVV10 supercell at one k-point, searched from several starting structures in PBEsol, corrected for its size, and set against HSE06's band edges, with the energies of the states that are stable or nearly so from a larger supercell of 128 atoms at four k-points", "program": "VASP 6.6.1 for the supercells and the alignment of the band edges, and our DFT code for the host's permittivities, gap in HSE06 and competing phases, with our own scripts for the search, the relaxations and the size correction", "known_error": "As it's run here, against 10 measured levels of interstitials (all in Si or Ge), this method was 0.08 eV off on average, or 7% of the gap (18% at worst), where guessing mid-gap is 27% off. Any that it didn't find in the gap (2) count as at its edge. That passed our mark. As it's run here, against 33 measured levels of 4d and 5d metals on a site (21 in Si or Ge), this method was 0.18 eV off on average, or 14% of the gap (35% at worst), and mostly too high, where guessing mid-gap is 26% off. Any that it didn't find in the gap (5) count as at its edge. That passed our mark. The tests of the method as it's run here weren't blind: the calculation, and our rules for which values count, were refined after results on those cases had been seen, though nothing was fitted to them. Formation energies were checked only for 8 interstitial 3d metals in Si, and were 0.43 eV (16%) from measured ones on average, and mostly too low.", "formation_energies": "They are VASP's, all lowered by 0.01 eV, which is our DFT code's difference from it on single points at a charge of 0, each with its own elements. That is because VASP's PAW files here are lighter. At a charge of +3 the shifted energy still lies about 0.11 eV above our DFT code's."}, "values": {"host_band_gap_in_HSE06_eV": 1.16, "stable_charges": [3, 0], "further_charges_may_be_stable": true, "transition_levels": [{"charges": "+3/0", "above_valence_band_eV": 0.56, "below_conduction_band_eV": 0.6}], "formation_energy_with_fermi_level_at_valence_band_top_eV": {"+3": 3.02, "+2": 3.66, "+1": 4.33, "0": 4.69, "-1": 5.87, "-2": 7.28, "-3": 8.86}, "formation_energy_with_fermi_level_in_mid_gap_eV": 4.69, "growth_for_these_energies": {"favours_the_defect": "most", "chemical_potentials_from_elements_at_0_K_eV": {"W": 0.0}, "in_equilibrium_with": ["elemental W"]}, "unpaired_electrons": {"+3": 3, "0": 0}, "capture_of_a_carrier": {"check_of_the_relaxation_energy": {"method": "r²SCAN+rVV10 in VASP, on its own structures, corrected for each cell's size", "in_the_first_supercell_at_one_k_point_eV": 0.23, "in_128_atoms_with_four_k_points_eV": 0.13, "note": "If the defect's level is nearly degenerate, those four can hide a real Jahn–Teller distortion, and that cell's value may itself be too low."}, "doubt": "In r²SCAN+rVV10 a larger supercell with four k-points makes the relaxation energy 43% lower. If the defect's level is nearly degenerate, those four can hide a real Jahn–Teller distortion, and that cell's value may itself be too low. Neither cell's value is known to be right. This capture's own is the first cell's, so it and the distance, Huang–Rhys factor, barrier and emission that go with it can't be trusted. The zero-phonon line doesn't depend on it.", "charge_before": 2, "captures": "hole", "zero_phonon_line_eV": 0.64, "relaxation_energy_eV": 0.23, "mean_phonon_energy_meV": 17, "huang_rhys_factor": null, "classical_barrier_to_nonradiative_capture_eV": null, "emission_peak_if_radiative_eV": null, "emission_width_at_300_K_eV": null}}, "bader_charges": {"method": "Bader's partition of r²SCAN+rVV10's density in our DFT code, on VASP's structures and spins, in units of e. They are usually much smaller than formal charges.", "by_the_cell's_charge": {"+3": {"guest": 1.31, "nearest_neighbours": [{"element": "In", "count": 1, "mean_charge": 0.7, "in_the_perfect_crystal": 0.77}, {"element": "Se", "count": 6, "mean_charge": -0.82, "in_the_perfect_crystal": -0.77}]}, "0": {"guest": 0.77, "nearest_neighbours": [{"element": "In", "count": 3, "mean_charge": 0.53, "in_the_perfect_crystal": 0.77}, {"element": "Se", "count": 4, "mean_charge": -0.73, "in_the_perfect_crystal": -0.77}]}}}, "second_code": {"method": "Our DFT code repeated the stable states in r²SCAN+rVV10 as single points on VASP's structures and spins, with its own PAW files and its own energies of the elements. It then searched each for a lower electronic state, with the spin free and the atoms held. The structures, the band edges, any change in a larger supercell and any hydrogen-like estimate are taken from the first calculation, so those aren't checked.", "levels_above_valence_band": {"(+3/0)": {"VASP_eV": 0.56, "dft_eV": 0.6, "difference_as_percent_of_the_gap": 3.3}}, "formation_energy_from_the_elements_in_mid_gap": {"VASP_eV": 4.7, "dft_eV": 4.69, "difference_as_percent": -0.1}, "search_by_charge": {"+3": "It found no state more than 0.05 eV lower.", "0": "It found no state more than 0.05 eV lower."}}}, "HSE06": {"method": {"name": "HSE06 supercell at one k-point, with the atoms relaxed from where r²SCAN+rVV10 left them after a search in PBEsol, and also from where the other hybrid did, and corrected for its size, with r²SCAN+rVV10's changes of energy in a larger supercell of 128 atoms at four k-points", "program": "Our DFT code, after the semilocal runs in VASP 6.6.1, with our own scripts for the search, the relaxations and the size correction", "known_error": "As it's run here, against 9 measured levels of interstitials (all in Si or Ge), this method was 0.13 eV off on average, or 12% of the gap (28% at worst), where guessing mid-gap is 26% off. Any that it didn't find in the gap (2) count as at its edge. That missed our pass mark, since it lacked over a fifth of the levels. It gave no value for 1 more. As it's run here, against 33 measured levels of 4d and 5d metals on a site (21 in Si or Ge), this method was 0.12 eV off on average, or 10% of the gap (32% at worst), and mostly too high, where guessing mid-gap is 26% off. Any that it didn't find in the gap (6) count as at its edge. That passed our mark. The tests of the method as it's run here weren't blind: the calculation, and our rules for which values count, were refined after results on those cases had been seen, though nothing was fitted to them."}, "values": {"host_band_gap_eV": 1.14, "stable_charges": [3, 0, -1], "further_charges_may_be_stable": true, "transition_levels": [{"charges": "+3/0", "above_valence_band_eV": 0.68, "below_conduction_band_eV": 0.46}, {"charges": "0/-1", "above_valence_band_eV": 1.08, "below_conduction_band_eV": 0.06}]}}, "DD-RSH-CAM": {"method": {"name": "DD-RSH-CAM supercell at one k-point, with the atoms relaxed from where r²SCAN+rVV10 left them after a search in PBEsol, and corrected for its size, with r²SCAN+rVV10's changes of energy in a larger supercell of 128 atoms at four k-points", "program": "Our DFT code, after the semilocal runs in VASP 6.6.1, with our own scripts for the search, the relaxations and the size correction", "known_error": "As it's run here, against 9 measured levels of interstitials (all in Si or Ge), this method was 0.23 eV off on average, or 20% of the gap (54% at worst), and mostly too high, where guessing mid-gap is 26% off. Any that it didn't find in the gap (2) count as at its edge. That missed our pass mark, since it lacked over a fifth of the levels. It gave no value for 1 more. As it's run here, against 31 measured levels of 4d and 5d metals on a site (21 in Si or Ge), this method was 0.17 eV off on average, or 13% of the gap (32% at worst), and mostly too high, where guessing mid-gap is 25% off. Any that it didn't find in the gap (6) count as at its edge. That passed our mark. It gave no value for 2 more. The tests of the method as it's run here weren't blind: the calculation, and our rules for which values count, were refined after results on those cases had been seen, though nothing was fitted to them."}, "values": {"host_band_gap_eV": 1.45, "stable_charges": [3, 2, 0, -1], "transition_levels": [{"charges": "+3/+2", "above_valence_band_eV": 0.8, "below_conduction_band_eV": 0.64}, {"charges": "+2/0", "above_valence_band_eV": 0.95, "below_conduction_band_eV": 0.5}, {"charges": "0/-1", "above_valence_band_eV": 1.26, "below_conduction_band_eV": 0.18}], "further_charges_may_be_stable": true}}}, "agreement": "The functionals r²SCAN+rVV10, HSE06 and DD-RSH-CAM agree that this defect can turn positive (a donor level), but not on whether it can also turn negative (an acceptor level): in r²SCAN+rVV10 it is stable at a charge of +3 and 0; in HSE06 at +3, 0 and −1; in DD-RSH-CAM at +3, +2, 0 and −1. A level counts here however deep it is, and needn't dope the crystal. Further charges may be stable in each. Of the levels that can be compared, (+3/0) differs most: r²SCAN+rVV10 and HSE06 put it 48% and 60% of the way up their gaps, and differ by 12% of the gap. These results aren't independent: the hybrids start from r²SCAN+rVV10's structures and spins, or from each other's, and try no other charge, and r²SCAN+rVV10 takes HSE06's band edges. At a charge of 0 their spins differ, with a net moment of 0 μB in r²SCAN+rVV10, 0 μB in HSE06 and 2 μB in DD-RSH-CAM.", "formation_energy_from_the_elements_in_mid_gap": {"about": "The guest comes from its element at 0 K, and any atom that it replaces returns to its own, so no compound limits their chemical potentials. The Fermi level is in the middle of HSE06's gap, and each method has its own lowest charge there. The elements have r²SCAN's structures and magnetic orders in each method, but for weak moments and moves worth under 0.05 eV, and any change that r²SCAN found in a larger supercell is added in each. Unless it's noted otherwise, the r²SCAN and rev-vdW-DF2 values are VASP's, shifted by our DFT code's difference from it on single points in r²SCAN. The HSE06 value comes from the same code and supercells as its levels, with no dispersion forces. The rev-vdW-DF2 value comes from single points in VASP on r²SCAN's structures and spins, at each charge within 0.5 eV of the lowest in r²SCAN. HSE06's and rev-vdW-DF2's formation energies haven't been checked against measurements. The charge in mid-gap is 0 in r²SCAN+rVV10, +3 in HSE06, 0 in rev-vdW-DF2. HSE06's value rests on elemental W, and a hybrid is poorly suited to a metal with partly filled d bands.", "r²SCAN+rVV10": {"program": "VASP, shifted towards our DFT code", "charge": 0, "energy_eV": 4.69}, "HSE06": {"program": "our DFT code", "charge": 3, "energy_eV": 4.49, "by_charge_with_fermi_level_at_valence_band_top_eV": {"+3": 2.77, "0": 4.82, "−1": 5.91}}, "rev-vdW-DF2": {"program": "VASP, shifted towards our DFT code", "charge": 0, "energy_eV": 4.14}, "agreement": {"on_the_sign": "they agree", "spread_eV": 0.55, "spread_as_percent_of_the_mean_size": 12}}, "explaining_quantities": {"about": "These are for the first supercell, and the charges that came out stable, except those whose energy is only an estimate. Each functional relaxes from the last one's structure, and stops once it's predicted to gain under 8 meV more (16 in r²SCAN, after its first step), so distances may be a few hundredths of an Å off its own minimum, or still the last one's. One k-point can split bonds that should be equal, by as much as 6% for a soft centre in a narrow gap, and so a splitting of that size doesn't show a real distortion. A guest's move off its site may be false too. Orbitals are Kohn–Sham ones at the supercell's one k-point, which misses the band edges, and count from that functional's own valence-band top with no correction for the cell's charge, so they aren't transition levels. The nearest atoms needn't all be bonded.", "host_band_edges_on_r²SCAN+rVV10's_structure_with_the_mean_potentials_aligned": {"r²SCAN+rVV10": {"valence_band_top_eV": 0.0, "conduction_band_bottom_eV": 0.79}, "HSE06": {"valence_band_top_eV": -0.2, "conduction_band_bottom_eV": 0.96}}, "host_static_permittivity_in_r²SCAN_principal_values": [7.6, 10.7, 10.7], "r²SCAN+rVV10": {"moments_and_shares": "within VASP's atomic spheres", "by_charge": {"+3": {"nearest_atoms_Å": {"Se": [2.66, 2.66, 2.67, 2.67, 2.7, 2.7], "In": [3.22]}, "largest_move_of_a_host_atom_Å": 0.46, "the_cell's_moment_μB": 3, "moment_on_the_guest_μB": 2.45, "highest_filled_orbital": {"eV": -0.25, "percent_on_the_guest": 7}, "lowest_empty_orbital": {"eV": 0.92, "percent_on_the_guest": 36}}, "0": {"nearest_atoms_Å": {"Se": [2.47, 2.47, 2.49, 2.7], "In": [2.73, 2.74, 2.76]}, "largest_move_of_a_host_atom_Å": 0.68, "the_cell's_moment_μB": 0, "highest_filled_orbital": {"eV": 0.02, "percent_on_the_guest": 26}, "lowest_empty_orbital": {"eV": 1.06, "percent_on_the_guest": 43}}}}, "HSE06": {"moments_and_shares": "Hirshfeld's and Voronoi's, in our DFT code", "by_charge": {"+3": {"nearest_atoms_Å": {"Se": [2.67, 2.67, 2.67, 2.67, 2.69, 2.69], "In": [3.22]}, "largest_move_of_a_host_atom_Å": 0.46, "the_cell's_moment_μB": 3, "moment_on_the_guest_μB": 2.39, "highest_filled_orbital": {"eV": -0.28, "percent_on_the_guest": 2}, "lowest_empty_orbital": {"eV": 1.32, "percent_on_the_guest": 21}}, "0": {"nearest_atoms_Å": {"Se": [2.47, 2.47, 2.49, 2.72], "In": [2.72, 2.73, 2.74]}, "largest_move_of_a_host_atom_Å": 0.68, "the_cell's_moment_μB": 0, "highest_filled_orbital": {"eV": 0.03, "percent_on_the_guest": 17}, "lowest_empty_orbital": {"eV": 1.49, "percent_on_the_guest": 23}}, "-1": {"nearest_atoms_Å": {"In": [2.73, 2.73, 2.74, 2.74, 2.86, 2.89, 2.94], "Se": [2.97, 3.0]}, "largest_move_of_a_host_atom_Å": 1.65, "the_cell's_moment_μB": 1, "moment_on_the_guest_μB": 0.8, "highest_filled_orbital": {"eV": -0.05, "percent_on_the_guest": 17}, "lowest_empty_orbital": {"eV": 1.39, "percent_on_the_guest": 41}}}}, "DD-RSH-CAM": {"moments_and_shares": "Hirshfeld's and Voronoi's, in our DFT code", "by_charge": {"+3": {"nearest_atoms_Å": {"Se": [2.67, 2.67, 2.67, 2.67, 2.69, 2.69], "In": [3.23]}, "largest_move_of_a_host_atom_Å": 0.48, "the_cell's_moment_μB": 3, "moment_on_the_guest_μB": 2.44, "highest_filled_orbital": {"eV": -0.31, "percent_on_the_guest": 1}, "lowest_empty_orbital": {"eV": 1.58, "percent_on_the_guest": 21}}, "+2": {"nearest_atoms_Å": {"Se": [2.65, 2.66, 2.67, 2.68, 2.69, 2.71], "In": [3.23]}, "largest_move_of_a_host_atom_Å": 0.46, "the_cell's_moment_μB": 4, "moment_on_the_guest_μB": 2.69, "highest_filled_orbital": {"eV": 0.8, "percent_on_the_guest": 20}, "lowest_empty_orbital": {"eV": 1.87, "percent_on_the_guest": 20}}, "0": {"nearest_atoms_Å": {"Se": [2.57, 2.58, 2.66, 2.69, 2.8, 2.83], "In": [2.79]}, "largest_move_of_a_host_atom_Å": 0.81, "the_cell's_moment_μB": 2, "moment_on_the_guest_μB": 1.71, "highest_filled_orbital": {"eV": 0.47, "percent_on_the_guest": 4}, "lowest_empty_orbital": {"eV": 1.92, "percent_on_the_guest": 16}}, "-1": {"nearest_atoms_Å": {"In": [2.74, 2.74, 2.74, 2.75, 2.86, 2.89, 2.95], "Se": [2.97, 2.99]}, "largest_move_of_a_host_atom_Å": 1.65, "the_cell's_moment_μB": 1, "moment_on_the_guest_μB": 0.85, "highest_filled_orbital": {"eV": -0.05, "percent_on_the_guest": 19}, "lowest_empty_orbital": {"eV": 1.65, "percent_on_the_guest": 38}}}}}, "structure": {"host": {"relaxed_in": "r²SCAN+rVV10", "relaxed_by": "our DFT code", "cell": {"a": 4.019, "c": 25.252}, "sites": [["In", "3a", 0, 0, 0], ["In", "3a", 0, 0, 0.1103], ["Se", "3a", 0, 0, 0.2832], ["Se", "3a", 0, 0, 0.4938]], "starting_structure": "a calculated one from the Materials Project"}, "defect_in_r²SCAN+rVV10": {"supercell_vectors_Å": [[-8.038, 2.32, -8.417], [-2.01, -8.122, -8.417], [-10.048, 1.16, 8.417]], "the_16_nearest_atoms_from_the_guest_by_charge_Å": {"+3": [["Se", -0.04, 2.17, 1.54], ["Se", -1.87, -1.08, 1.56], ["Se", 1.84, -1.07, 1.61], ["Se", 1.85, 1.06, -1.61], ["Se", -1.88, 1.06, -1.61], ["Se", 0.01, -2.21, -1.56], ["In", -0.05, 0.03, 3.22], ["In", -2.05, -1.23, -2.98], ["In", 2.04, -1.22, -3.01], ["In", -0.02, 2.37, -3.02], ["Se", 0.0, 4.59, -1.61], ["Se", 4.02, 2.3, 1.52], ["Se", 3.99, -2.31, -1.61], ["In", 2.05, 3.48, 2.77], ["In", 1.93, -3.56, 2.75], ["In", -2.14, 3.48, 2.74]], "0": [["Se", 2.13, 1.22, -0.28], ["Se", -2.12, 1.25, -0.23], ["Se", 0.0, -2.47, -0.22], ["Se", -0.01, 0.02, -2.7], ["In", -0.03, 2.03, 1.83], ["In", 1.81, -1.04, 1.78], ["In", -1.79, -1.03, 1.82], ["Se", -3.85, -2.22, 0.45], ["Se", -0.01, 4.46, 0.51], ["Se", 3.89, -2.26, 0.47], ["In", -0.05, -2.39, -3.97], ["In", 2.05, 1.2, -3.98], ["In", -2.11, 1.17, -3.97], ["In", 3.86, 2.25, 1.53], ["In", -3.9, 2.25, 1.58], ["In", 0.0, -4.52, 1.57]]}}}, "notes": {"on all the methods": ["Charges from +4 to −3 were calculated, in a supercell of 48 atoms whose images lie 11.9 Å apart. There, at one mean-value k-point, away from Γ, VASP relaxed 154 defect structures with PBEsol, and then, with r²SCAN+rVV10, the best at each charge that the defect held. A relaxation stops, often at its first step in the second functional, once it is predicted to gain under 4 meV more in the first or 8 meV in the second (16 after its first step), and that gain is counted. One that runs out of steps may have up to 50 meV left. The size correction (after Kumagai and Oba) uses a static permittivity of 7.6 to 10.7 by axis. Of the structures in PBEsol, 72 began from random places, at charges of +3, +2, +1, 0, −1 and −2, and eight of these came to no usable end. Where PBEsol left other forms near the best there, the lowest few were relaxed in r²SCAN+rVV10 too. Last, 14 in PBEsol began from the best structure of a nearby charge. That stage, with its finds carried to nearby charges, lowered the first supercell's own state by 0.24 eV at −1, 0.32 eV at −2 and 0.64 eV at −3.", "The search was cut short on the side of more negative charges, so one that isn't counted may be stable near the conduction band.", "Only its likeliest places and some random ones were calculated, so a lower one may have been missed.", "A guest that takes a host atom's site, and leaves that atom between the others, can count as this defect too, but the search often misses such forms. The values aren't compared with those of the two as separate defects, which may cost less.", "Only the nearest neighbours are listed, so longer bonds may be left out.", "Every value leaves out spin–orbit coupling, which in r²SCAN+rVV10 narrows the host's gap by 0.02 eV (3%). It is strong in the 5d shell of W, so any level or spin that involves that shell is less sure.", "The host was relaxed with its symmetry kept. On a coarser k-mesh that both codes took, VASP's gap with the supercell's PAW files differs from our DFT code's in HSE06 by −0.017 eV (−1.5%), and in DD-RSH-CAM by −0.008 eV (−0.5%).", "DD-RSH-CAM's share of exact exchange comes from the electronic permittivity in r²SCAN, and wasn't made self-consistent. Fitted to the screening in the random-phase approximation on r²SCAN's bands, its inverse range is 1.18 Å⁻¹.", "The search can still miss a lower structure. In 91 settled defects of a random sample, twelve further random starting structures at each charge that they held lowered the least energy at some Fermi level by over 0.1 eV in 11, in r²SCAN's first supercell. The median of those falls was 0.4 eV (17% of the gap), and the largest 1.9 eV. Counting unstable charges too, 27 of 424 states fell by over 0.1 eV. This record's values include no such further random structures.", "At a charge of −1 and −2, the stage with random starts replaced the search's earlier state, for a gain of under 0.5 eV. That earlier state didn't go on to any larger supercell or hybrid, where it could be the lower. ", "To scale any error here, 0.1 eV is 8.7% of this crystal's gap in HSE06. The tests and other runs of ours that the methods' notes cite mostly used earlier builds of the programs."], "on r²SCAN+rVV10": ["Aligned by the mean electrostatic potential, HSE06's valence-band top lies 0.20 eV below r²SCAN+rVV10's, and its conduction-band bottom 0.17 eV above r²SCAN+rVV10's, whose gap is 0.79 eV with the supercell's settings. Unless it is said below, a deep level stays put while those edges move, so its depth changes by that edge's shift.", "With r²SCAN+rVV10, VASP also relaxed the states that are stable or nearly so in a larger supercell, of 128 atoms whose images lie 16.1 Å apart, and corrected them likewise. That changed their energies by −0.15 eV at +3, +0.14 eV at +2, +0.17 eV at +1, +0.01 eV at 0, +0.11 eV at −1 and +0.22 eV at −2. In that cell they and the perfect crystal were last relaxed with four k-points in place of one, which by itself changed their energies by up to 0.04 eV. The results include those changes, while the structures and the relaxation that follows a capture are the first cell's. Any other charge takes the change of the nearest one that was repeated. Counting from the valence-band top, the first cell alone gave (+3/+2) at 0.35 eV; (+2/0) at 0.58 eV; (0/−1) at 1.08 eV.", "The level (+3/0) takes more than one electron at once (negative U), and there the charge +2 lies 0.08 eV higher and +1 lies 0.20 eV higher. No negative state was found to be stable in the gap (though the crossing (0/−1) lies only 0.03 eV inside the conduction band).", "At a charge of +3, with three unpaired electrons and 91% of the atoms' spin on one W, it has 6 Se at 2.66 to 2.70 Å and 1 In at 3.22 Å. At a charge of 0, it has 4 Se at 2.47 to 2.70 Å and 3 In at 2.74 Å.", "At a charge of −2 it or the atoms near it can rearrange, but the best such structure that was found misses being stable by 0.28 eV where it comes nearest: it has 7 In at 2.71 to 2.87 Å and 2 Se at 2.96 to 3.10 Å, and one In atom has moved 1.7 Å towards it.", "At a charge of +2 the defect can capture a hole from the valence-band top, which frees 0.64 eV. The atoms then move, by 3.7 amu^½ Å in mass-weighted distance, and give 0.23 eV to phonons. Of that relaxation, 0.08 eV is the correction for the cell's size, mostly for the ions' polarisation beyond it. The motion and its forces are only those within the cell. By the forces that set off that motion, the phonons' mean energy is 17 meV. Any error in HSE06's gap passes into these energies. This capture is at the level (+3/+2), 0.64 eV above the valence-band top and 0.51 eV below the conduction-band bottom. That isn't among the levels above, since the state at a charge of +2 misses being stable by 0.08 eV where it comes nearest. In that state, with four unpaired electrons and 81% of the atoms' spin on one W, it has 6 Se at 2.63 to 2.71 Å. This isn't the light of a transition within W's own d or f shells, which wasn't calculated. In our tests of an earlier version of this method in GaN, emission peaks were 0.15 to 0.9 eV too low, or 4 to 26% of its gap. In r²SCAN+rVV10 a larger supercell with four k-points makes the relaxation energy 43% lower. If the defect's level is nearly degenerate, those four can hide a real Jahn–Teller distortion, and that cell's value may itself be too low. Neither cell's value is known to be right. This capture's own is the first cell's, so it and the distance, Huang–Rhys factor, barrier and emission that go with it can't be trusted. The zero-phonon line doesn't depend on it.", "Where W has a partly filled d or f shell, its levels are less sure, since r²SCAN misplaces such a shell.", "The size correction reaches 1.7 eV in the first supercell, so the energy at a charge of +3 is less sure.", "The chemical potentials rest on energies at 0 K in r²SCAN+rVV10, by our DFT code, of the elements, the host and any competing phases, each relaxed within its symmetry and searched for lower magnetic states in small cells. Those phases were picked from lists of known and predicted crystals by earlier calculations and learned potentials' estimates, so one may have been missed. Unmeasured cells that seem to be only the host with a little of the guest weren't counted."], "on HSE06": ["Our DFT code then relaxed the perfect cell and 14 of the defect's structures in HSE06, on the same lattice but without dispersion forces. The perfect cell's atoms moved by up to 0.02 Å, which gained 0.04 eV, and the defect's structures were given the same moves beforehand. The valence-band top and the gap of 1.15 eV are HSE06's by our DFT code for the crystal's own cell, whose atoms were relaxed likewise, but on a k-mesh and with its symmetry kept. That narrowed the gap by 0.01 eV.", "At each structure's end our DFT code searched for a lower electronic state, with the net spin free. The atoms were held in that search, so it can miss a state that is lower only once they have moved. For the states that count it found none more than 0.03 eV lower.", "At a charge of +1 the defect was also relaxed from the structure and spin that it has in DD-RSH-CAM, which gave no clearly lower state that it holds tightly. At a charge of 0 the defect was also relaxed from the structure and spin that it has in DD-RSH-CAM, which gave no clearly lower state that it holds tightly.", "With r²SCAN+rVV10, VASP also relaxed the states that are stable or nearly so in a larger supercell, of 128 atoms whose images lie 16.1 Å apart, and corrected them likewise. That changed their energies by −0.15 eV at +3, +0.14 eV at +2, +0.17 eV at +1, +0.01 eV at 0, +0.11 eV at −1 and +0.22 eV at −2. In that cell they and the perfect crystal were last relaxed with four k-points in place of one, which by itself changed their energies by up to 0.04 eV. HSE06 wasn't run in that cell, and its energies at those charges are given the same changes. Any other charge takes the change of the nearest one that was repeated.", "As the Fermi level rises through the gap, the defect's charge goes from +3 to 0, then −1. (+3/0) lies 0.68 eV above the valence-band top and 0.46 eV below the conduction-band bottom. It takes more than one electron at once (negative U), and there the charge +2 lies 0.00 eV higher and +1 lies 0.22 eV higher. (0/−1) lies 1.08 eV above the valence-band top and 0.06 eV below the conduction-band bottom.", "Counting from the valence-band top, the study from r²SCAN+rVV10's energies, in HSE06's gap of 1.16 eV on r²SCAN's structure, has (+3/0) at 0.56 eV.", "At a charge of +3, with three unpaired electrons and 79% of the atoms' spin on one W, it has 6 Se at 2.68 Å and 1 In at 3.22 Å. At a charge of 0, it has 4 Se at 2.47 to 2.72 Å and 3 In at 2.73 Å. At a charge of −1, with one unpaired electron and 73% of the atoms' spin on one W, it has 7 In at 2.73 to 2.94 Å and 2 Se at 2.97 to 3.00 Å, and one In atom has moved 1.6 Å towards it.", "The defect's own relaxation in HSE06 gained 0.01 eV at +3, 0.01 eV at +2, 0.01 eV at +1, 0.01 eV at 0, 0.01 eV at −1, 0.01 eV at −2 and 0.01 eV at −3.", "The following capture's numbers are only for information, and aren't settled, since one of its two states isn't counted as stable. At a charge of +1 the defect can capture an electron from the conduction-band bottom, which frees 0.68 eV. The atoms then rearrange, by 34.6 amu^½ Å in mass-weighted distance, and give 0.78 eV to phonons, which is more than that, so it gives off no light. Of that relaxation, 0.05 eV is the correction for the cell's size, mostly for the ions' polarisation beyond it. The motion and its forces are only those within the cell. An atom moves by 1.5 Å or more, even to the nearest copy of the final structure. Any error in HSE06's gap passes into these energies. So this capture's relaxation probably includes a step from one well to another, which one pair of parabolas doesn't describe, and no phonon energy, Huang–Rhys factor, barrier or width is given. This capture is at the level (+1/0), 0.46 eV above the valence-band top and 0.68 eV below the conduction-band bottom. That isn't among the levels above, since the state at a charge of +1 misses being stable by 0.22 eV where it comes nearest. In that state, with one unpaired electron and 72% of the atoms' spin on one W, it has 6 Se at 2.55 to 2.84 Å and 1 In at 2.67 Å.", "Where W has a partly filled d or f shell, its levels are less sure, since its starting structures and spins come from semilocal functionals, and a hybrid too can misplace such a shell.", "The level (0/−1) lies so near the conduction-band bottom that the charge −1 may not be stable."], "on DD-RSH-CAM": ["Our DFT code then relaxed the perfect cell and twelve of the defect's structures in DD-RSH-CAM, on the same lattice but without dispersion forces. The perfect cell's atoms moved by up to 0.01 Å, which gained 0.04 eV, and the defect's structures were given the same moves beforehand. The valence-band top and the gap of 1.45 eV are DD-RSH-CAM's by our DFT code for the crystal's own cell, whose atoms were relaxed likewise, but on a k-mesh and with its symmetry kept. That narrowed the gap by 0.03 eV. DD-RSH-CAM's share of exact exchange falls from 100% at short range to 14% at long range, which is the inverse of the crystal's electronic permittivity, and is half way between at 0.4 Å.", "At each structure's end our DFT code searched for a lower electronic state, with the net spin free. The atoms were held in that search, so it can miss a state that is lower only once they have moved. For the states that count it found none more than 0.03 eV lower.", "With r²SCAN+rVV10, VASP also relaxed the states that are stable or nearly so in a larger supercell, of 128 atoms whose images lie 16.1 Å apart, and corrected them likewise. That changed their energies by −0.15 eV at +3, +0.14 eV at +2, +0.17 eV at +1, +0.01 eV at 0, +0.11 eV at −1 and +0.22 eV at −2. In that cell they and the perfect crystal were last relaxed with four k-points in place of one, which by itself changed their energies by up to 0.04 eV. DD-RSH-CAM wasn't run in that cell, and its energies at those charges are given the same changes. Any other charge takes the change of the nearest one that was repeated.", "As the Fermi level rises through the gap, the defect's charge goes from +3 to +2, then 0, then −1. (+3/+2) lies 0.80 eV above the valence-band top and 0.64 eV below the conduction-band bottom. (+2/0) lies 0.95 eV above the valence-band top and 0.50 eV below the conduction-band bottom. It takes more than one electron at once (negative U), and there the charge +1 lies 0.21 eV higher. (0/−1) lies 1.26 eV above the valence-band top and 0.18 eV below the conduction-band bottom.", "Counting from the valence-band top, the study from r²SCAN+rVV10's energies, in HSE06's gap of 1.2 eV, has (+3/0) at 0.56 eV. That puts (+3/0) 0.60 eV below HSE06's conduction-band bottom.", "At a charge of +3, with three unpaired electrons and 81% of the atoms' spin on one W, it has 6 Se at 2.68 Å and 1 In at 3.23 Å. At a charge of +2, with four unpaired electrons and 67% of the atoms' spin on one W, it has 6 Se at 2.65 to 2.71 Å and 1 In at 3.23 Å. At a charge of 0, with two unpaired electrons and 80% of the atoms' spin on one W, it has 6 Se at 2.57 to 2.83 Å and 1 In at 2.79 Å, and one In atom has moved 0.8 Å off its site. At a charge of −1, with one unpaired electron and 75% of the atoms' spin on one W, it has 7 In at 2.74 to 2.95 Å and 2 Se at 2.97 to 2.99 Å, and one In atom has moved 1.6 Å towards it.", "The defect's own relaxation in DD-RSH-CAM gained 0.01 eV at +3, 0.01 eV at +2, 0.01 eV at +1, 0.01 eV at 0, 0.01 eV at −1, 0.01 eV at −2 and 0.01 eV at −3.", "The following capture's numbers are only for information, and aren't settled, since one of its two states isn't counted as stable. At a charge of 0 the defect can capture a hole from the valence-band top, which frees 0.74 eV. The atoms then move, by 7.2 amu^½ Å in mass-weighted distance, and give 0.38 eV to phonons, so the emission peaks at 0.36 eV. Of that relaxation, 0.06 eV is the correction for the cell's size, mostly for the ions' polarisation beyond it. The motion and its forces are only those within the cell. By the forces that set off that motion, the phonons' mean energy is 14 meV, and so the Huang–Rhys factor is 28. That makes the band 0.17 eV wide at half its height in the cold, and 0.33 eV at 300 K. The two states' parabolas cross 0.09 eV up, which is the classical barrier to capture without light. Any error in DD-RSH-CAM's gap passes into these energies. This capture is at the level (+1/0), 0.74 eV above the valence-band top and 0.71 eV below the conduction-band bottom. That isn't among the levels above, since the state at a charge of +1 misses being stable by 0.21 eV where it comes nearest. In that state, with three unpaired electrons and 60% of the atoms' spin on one W, it has 6 Se at 2.61 to 2.80 Å and 1 In at 2.72 Å.", "Where W has a partly filled d or f shell, its levels are less sure, since its starting structures and spins come from semilocal functionals, and a hybrid too can misplace such a shell."]}, "run_times": ["HSE06 single point, with a search for lower states, in our DFT code, 2 runs (48 to 49 atoms): 164 to 267 s each on 8 vCPUs (AMD EPYC).", "HSE06 relaxation, with a search for lower states, in our DFT code, 16 runs (48 to 49 atoms): 205 to 1,988 s each on 8 vCPUs (AMD EPYC, Intel Xeon).", "HSE06 band edges of the host in our DFT code, 2 runs (4 atoms): 10 to 22 s each on 16 vCPUs (Intel Xeon).", "HSE06 relaxation of the host's own cell in our DFT code (4 atoms): 19 s on 8 vCPUs (Intel Xeon).", "DD-RSH-CAM single point, with a search for lower states, in our DFT code, 2 runs (48 to 49 atoms): 347 to 425 s each on 8 vCPUs (AMD EPYC).", "DD-RSH-CAM relaxation, with a search for lower states, in our DFT code, 14 runs (48 to 49 atoms): 335 to 1,526 s each on 8 vCPUs (AMD EPYC, Intel Xeon).", "DD-RSH-CAM band edges of the host in our DFT code, 2 runs (4 atoms): 13 to 27 s each on 16 vCPUs (Intel Xeon).", "DD-RSH-CAM relaxation of the host's own cell in our DFT code (4 atoms): 23 s on 8 vCPUs (Intel Xeon).", "HSE06 single point of a reference in our DFT code (1 atoms): 14 s on 8 vCPUs (AMD EPYC).", "r²SCAN+rVV10 single point, with a search for lower states, in our DFT code, 3 runs (48 to 49 atoms): 53 to 77 s each on 8 vCPUs (AMD EPYC).", "r²SCAN+rVV10 single point of a reference in our DFT code (1 atoms): 3 s on 8 vCPUs (AMD EPYC)."]}